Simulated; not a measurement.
{"material": "P4/nmm ZrS(001) on Im-3m Cr(100)", "family": "joints between two conductors", "design": {"substrate": "Cr", "film": "ZrS", "fit": 1}, "method": "One abrupt interface between two stoichiometric slabs in vacuum, at 0 K, with the film strained to the substrate. Indices are on the axes of each space group's standard setting. Each crystal was relaxed beforehand in r²SCAN+rVV10 in VASP. The learned potential PET-MAD ranked its faces and endings, and with D3 chose the arrangement, and but for magnetic metals and some other magnets set the film's thinning and inner displacements and each slab's far face, which DFT holds as they are. r²SCAN+rVV10 in our DFT code (PAW, 480 eV, dipole correction) relaxed up to 6 Å on each side of the interface, and the same atoms of each slab alone, for up to three pairs of endings. The values are those of the pair with the highest work of separation less the cost of its two cuts, which is the potential's less what the bare slabs gain in DFT.", "check_against_measurements": {"summary": "The works were compared with published values for 30 pairs. The 6 pairs of solid elements, whose values rest on estimated surface energies, were 0.27 J/m² off (root mean square), but the 24 of a metal on a carbide, nitride or boride, mostly measured as liquid drops and then raised by 28% (the median by which the solid metals' calculated surface energies exceed their liquids' measured surface tensions), were 1.3 J/m² too high on average, and their differences hardly beat predicting none (1.15 against 1.26 J/m²). The work functions of 41 faces, nearly all of elements, were 0.31 eV off, and 0.11 eV too low on average. Works between other compounds, and the distance, are unchecked. About a fifth of the library was added after this comparison: most of its magnets, ordered alloys and semimetals, every crystal of over 24 atoms, and those with Pr, Nd or a noble gas.", "properties": {"work of separation": {"bar": "missed, with an error in a change of 1.18 J/m², against a bar of 0.45 and 1.44 for predicting no change", "least_change_taken_as_resolved": "1.45 J/m²"}, "contact potential": {"bar": "missed, with an error in a change of 0.41 eV, against a bar of 0.30 and 0.82 for predicting no change", "least_change_taken_as_resolved": "0.45 eV"}}}, "warnings": ["r²SCAN makes chromium's moments several times too large, and its real order is a spin-density wave, so these values needn't be real chromium's.", "Chromium's calculated lattice constant is 2.3% over the measured one, so the strains aren't real chromium's.", "Nothing tests how far the two crystals would react in time, or whether this interface could be grown. Other faces, endings or oxygen contents can give very different values."], "substrate": {"formula": "Cr", "space_group": "Im-3m", "lattice_lengths_A": [2.951, 2.951, 2.951], "face": "(100)", "cells_in_the_ending": 1, "outer_planes_before_relaxing": "Cr, Cr at 1.5 Å, Cr at 3.0 Å", "space_group_note": "The group is that without the spins. The cell was relaxed in a magnetic order of lower symmetry.", "bare_work_function_eV": 3.84}, "film": {"formula": "ZrS", "space_group": "P4/nmm", "lattice_lengths_A": [3.592, 3.592, 5.526], "face": "(001)", "cells_in_the_ending": 1, "outer_planes_before_relaxing": "S, Zr at 0.6 Å, Zr at 2.7 Å", "on_the_relaxed_bare_face": "each element's outermost atom lies at a depth of 0.0 Å for S and 0.6 Å for Zr", "note": "The lattice lengths are the unstrained crystal's, and the bare levels the strained film's.", "bare_work_function_eV": 3.42}, "fit": "5 cells of ZrS(001) on 8 of Cr(100), with [2-10] along [011], in 69.7 Å² and 124 atoms; the film is strained by +3.9% and +3.9% in the plane and −4.4% along its normal", "values": {"work_of_separation_J_per_m2": 1.67, "shortest_distance_across_A": 2.3, "contact_potential_eV": -0.42}, "standard_errors": {}, "definitions": {"work_of_separation_J_per_m2": "The energy to part the interface into two relaxed slabs, with the film still strained.", "shortest_distance_across_A": "The shortest distance between an atom of the substrate and one of the film.", "contact_potential_eV": "The film's work function less the substrate's, on the bare faces that join."}, "search": ["the learned potential PET-MAD, with D3's dispersion, relaxed 32 placings, and has a work of separation of 2.53 J/m² for this one", "Cr ends, before relaxing and in one cell of its face, in Cr, Cr at 1.5 Å, Cr at 3.0 Å", "ZrS ends, before relaxing and in one cell of its face, in S, Zr at 0.6 Å, Zr at 2.7 Å", "the potential has no spin, and was given V in place of Cr", "in the search, magnetic Cr kept its bulk's structure throughout"], "other_endings": [], "bonding": "shortest distance across 2.30 Å (S–Cr, the film's atom first); contacts within 1.17 times their covalent radii and 0.7 Å of both atoms' shortest: S–Cr 11.5 per nm² at 2.30–2.61 Å, Zr–Cr 5.7 per nm² at 2.77–2.78 Å", "magnetism": ["bulk Cr is antiferromagnetic, with 2.7 µB on Cr, which came lowest from 3 collinear starts in VASP's r²SCAN before it was relaxed, by 293 meV for each magnetic atom; longer and non-collinear orders weren't tried, and the real crystal's may differ", "in our DFT code's spheres, which differ from VASP's, its magnetic atoms nearest the interface have 2.6 to 2.7 µB on Cr, against 3.3 µB on Cr at the bare face; inside the slab they have 2.5 µB on Cr", "Cr's cells are counted as magnetic ones, and its slab's moments needn't cancel", "with spins started as in the bulk, the joined cell has −4.9 µB, and its parts 0.0"], "moments_of_the_structures_atoms_bohr_magnetons": [-3.29, 2.66, -2.48, 2.52, -2.51, 2.51, -2.56, 2.61, -3.28, 2.65, -2.47, 2.51, -2.47, 2.5, -2.41, 2.73, -3.29, 2.65, -2.47, 2.51, -2.49, 2.5, -2.42, 2.73, -3.29, 2.65, -2.47, 2.51, -2.48, 2.5, -2.42, 2.72, -3.28, 2.65, -2.47, 2.52, -2.47, 2.51, -2.42, 2.63, -3.28, 2.66, -2.47, 2.52, -2.48, 2.51, -2.41, 2.62, -3.29, 2.65, -2.48, 2.51, -2.51, 2.5, -2.56, 2.73, -3.28, 2.65, -2.47, 2.52, -2.48, 2.51, -2.42, 2.62, 0.0, -0.0, 0.0, 0.0, 0.0, 0.01, 0.01, 0.0, -0.0, -0.04, -0.12, -0.03, 0.0, 0.0, 0.0, 0.0, 0.0, -0.01, 0.0, -0.0, -0.0, -0.05, -0.12, -0.01, 0.0, 0.0, 0.0, 0.0, 0.0, -0.0, 0.01, -0.0, -0.01, -0.03, -0.12, -0.01, 0.0, 0.0, 0.0, 0.0, 0.0, -0.01, 0.01, -0.0, -0.01, -0.02, -0.24, -0.01, 0.0, 0.0, 0.0, 0.0, 0.0, -0.01, 0.01, -0.0, -0.01, -0.05, -0.13, -0.01], "structure": {"cell_A": [[5.902, 5.902, 0.0], [-5.902, 5.902, 0.0], [0.0, 0.0, 40.32]], "symbols": "Cr Cr Cr Cr Cr Cr Cr Cr Cr Cr Cr Cr Cr Cr Cr Cr Cr Cr Cr Cr Cr Cr Cr Cr Cr Cr Cr Cr Cr Cr Cr Cr Cr Cr Cr Cr Cr Cr Cr Cr Cr Cr Cr Cr Cr Cr Cr Cr Cr Cr Cr Cr Cr Cr Cr Cr Cr Cr Cr Cr Cr Cr Cr Cr S Zr Zr S S Zr Zr S S Zr Zr S S Zr Zr S S Zr Zr S S Zr Zr S S Zr Zr S S Zr Zr S S Zr Zr S S Zr Zr S S Zr Zr S S Zr Zr S S Zr Zr S S Zr Zr S S Zr Zr S", "substrate_atoms": 64, "positions_from_the_learned_potential_A": [[-1.48, 4.43, 7.11], [-2.95, 2.95, 8.59], [-1.48, 4.43, 10.06], [-2.95, 2.95, 11.54], [-1.48, 4.43, 13.01], [-2.95, 2.95, 14.49], [-1.48, 4.43, 15.96], [-2.95, 2.95, 17.44], [-1.48, 7.38, 7.11], [-2.95, 5.9, 8.59], [-1.48, 7.38, 10.06], [-2.95, 5.9, 11.54], [-1.48, 7.38, 13.01], [-2.95, 5.9, 14.49], [-1.48, 7.38, 15.96], [-2.95, 5.9, 17.44], [1.48, 1.48, 7.11], [0.0, 0.0, 8.59], [1.48, 1.48, 10.06], [0.0, 0.0, 11.54], [1.48, 1.48, 13.01], [0.0, 0.0, 14.49], [1.48, 1.48, 15.96], [0.0, 0.0, 17.44], [1.48, 4.43, 7.11], [0.0, 2.95, 8.59], [1.48, 4.43, 10.06], [0.0, 2.95, 11.54], [1.48, 4.43, 13.01], [0.0, 2.95, 14.49], [1.48, 4.43, 15.96], [0.0, 2.95, 17.44], [1.48, 7.38, 7.11], [0.0, 5.9, 8.59], [1.48, 7.38, 10.06], [0.0, 5.9, 11.54], [1.48, 7.38, 13.01], [0.0, 5.9, 14.49], [1.48, 7.38, 15.96], [0.0, 5.9, 17.44], [-4.43, 4.43, 7.11], [-0.0, 8.85, 8.59], [-4.43, 4.43, 10.06], [-0.0, 8.85, 11.54], [-4.43, 4.43, 13.01], [-0.0, 8.85, 14.49], [-4.43, 4.43, 15.96], [-0.0, 8.85, 17.44], [4.43, 4.43, 7.11], [2.95, 2.95, 8.59], [4.43, 4.43, 10.06], [2.95, 2.95, 11.54], [4.43, 4.43, 13.01], [2.95, 2.95, 14.49], [4.43, 4.43, 15.96], [2.95, 2.95, 17.44], [4.43, 7.38, 7.11], [2.95, 5.9, 8.59], [4.43, 7.38, 10.06], [2.95, 5.9, 11.54], [4.43, 7.38, 13.01], [2.95, 5.9, 14.49], [4.43, 7.38, 15.96], [2.95, 5.9, 17.44], [5.05, 6.17, 33.21], [-4.4, 7.35, 32.56], [5.05, 6.19, 30.56], [-4.39, 7.37, 30.01], [5.05, 6.19, 27.72], [-4.4, 7.38, 27.31], [5.05, 6.2, 25.11], [-4.39, 7.38, 24.7], [5.07, 6.16, 22.4], [-4.39, 7.37, 21.84], [4.97, 6.73, 19.8], [-4.42, 7.37, 18.68], [-3.22, 4.99, 33.21], [-0.86, 6.17, 32.56], [-3.21, 5.01, 30.56], [-0.85, 6.19, 30.01], [-3.21, 5.01, 27.72], [-0.85, 6.2, 27.31], [-3.21, 5.02, 25.11], [-0.85, 6.2, 24.7], [-3.17, 5.04, 22.39], [-0.82, 6.26, 22.04], [-3.77, 4.94, 19.79], [-0.76, 5.86, 19.58], [-2.04, 8.53, 33.21], [0.32, 9.71, 32.56], [-2.03, 8.55, 30.56], [0.33, 9.73, 30.01], [-2.03, 8.56, 27.72], [0.33, 9.74, 27.31], [-2.03, 8.56, 25.11], [0.33, 9.74, 24.7], [-2.06, 8.6, 22.39], [0.39, 9.7, 22.02], [-1.99, 8.01, 19.78], [-0.09, 9.74, 19.54], [1.5, 7.35, 33.21], [-2.04, 2.63, 32.56], [1.51, 7.37, 30.56], [-2.03, 2.65, 30.01], [1.51, 7.38, 27.72], [-2.03, 2.66, 27.31], [1.51, 7.38, 25.11], [-2.03, 2.66, 24.7], [1.52, 7.38, 22.36], [-2.06, 2.61, 22.01], [1.51, 7.41, 19.66], [-1.99, 3.07, 19.52], [0.32, 3.81, 33.21], [2.68, 4.99, 32.56], [0.33, 3.83, 30.56], [2.69, 5.01, 30.01], [0.33, 3.83, 27.72], [2.69, 5.02, 27.31], [0.33, 3.84, 25.11], [2.69, 5.02, 24.7], [0.29, 3.81, 22.4], [2.63, 5.05, 22.04], [0.85, 3.88, 19.79], [3.02, 5.07, 19.56]], "relaxed_positions_A": [[-1.48, 4.43, 7.11], [-2.95, 2.95, 8.59], [-1.48, 4.43, 10.06], [-2.95, 2.95, 11.54], [-1.48, 4.43, 13.01], [-2.95, 2.94, 14.5], [-1.47, 4.43, 15.97], [-2.92, 2.97, 17.42], [-1.48, 7.38, 7.11], [-2.95, 5.9, 8.59], [-1.48, 7.38, 10.06], [-2.95, 5.9, 11.54], [-1.47, 7.38, 13.02], [-2.94, 5.91, 14.48], [-1.47, 7.42, 16.0], [-2.92, 6.02, 17.41], [1.48, 1.48, 7.11], [0.0, 0.0, 8.59], [1.48, 1.48, 10.06], [0.0, 0.0, 11.54], [1.48, 1.48, 13.0], [0.0, -0.01, 14.48], [1.47, 1.48, 15.92], [0.13, -0.04, 17.42], [1.48, 4.43, 7.11], [0.0, 2.95, 8.59], [1.48, 4.43, 10.06], [0.0, 2.95, 11.54], [1.47, 4.43, 13.02], [-0.01, 2.95, 14.49], [1.44, 4.43, 15.99], [-0.04, 2.82, 17.43], [1.48, 7.38, 7.11], [0.0, 5.9, 8.59], [1.48, 7.38, 10.06], [0.0, 5.9, 11.54], [1.48, 7.38, 13.03], [-0.0, 5.91, 14.5], [1.48, 7.38, 16.05], [-0.03, 5.89, 17.42], [-4.43, 4.43, 7.11], [0.0, 8.85, 8.59], [-4.43, 4.43, 10.06], [0.0, 8.85, 11.54], [-4.42, 4.42, 13.02], [0.01, 8.85, 14.5], [-4.39, 4.43, 15.99], [-0.01, 8.89, 17.42], [4.43, 4.43, 7.11], [2.95, 2.95, 8.59], [4.43, 4.43, 10.06], [2.95, 2.95, 11.54], [4.43, 4.43, 13.01], [2.95, 2.96, 14.48], [4.43, 4.43, 15.97], [2.82, 2.98, 17.42], [4.43, 7.38, 7.11], [2.95, 5.9, 8.59], [4.43, 7.38, 10.06], [2.95, 5.9, 11.54], [4.42, 7.37, 13.02], [2.94, 5.9, 14.5], [4.43, 7.34, 15.99], [2.97, 5.87, 17.42], [5.05, 6.16, 33.3], [-4.4, 7.34, 32.66], [5.05, 6.18, 30.66], [-4.39, 7.36, 30.11], [5.05, 6.18, 27.81], [-4.4, 7.37, 27.41], [5.05, 6.19, 25.21], [-4.39, 7.37, 24.8], [5.07, 6.13, 22.48], [-4.38, 7.37, 21.87], [5.0, 6.62, 19.88], [-4.4, 7.35, 19.01], [-3.22, 4.98, 33.3], [-0.86, 6.16, 32.66], [-3.21, 5.0, 30.66], [-0.85, 6.18, 30.11], [-3.21, 5.0, 27.81], [-0.85, 6.19, 27.41], [-3.21, 5.01, 25.21], [-0.85, 6.19, 24.8], [-3.15, 5.03, 22.47], [-0.78, 6.3, 22.13], [-3.67, 4.94, 19.86], [-0.74, 5.94, 19.61], [-2.04, 8.52, 33.3], [0.32, 9.7, 32.66], [-2.03, 8.54, 30.66], [0.33, 9.72, 30.11], [-2.03, 8.54, 27.81], [0.33, 9.73, 27.41], [-2.03, 8.55, 25.21], [0.33, 9.73, 24.8], [-2.04, 8.61, 22.48], [0.43, 9.67, 22.1], [-2.01, 8.1, 19.86], [-0.0, 9.72, 19.58], [1.5, 7.34, 33.3], [-2.04, 2.62, 32.66], [1.51, 7.36, 30.66], [-2.03, 2.64, 30.11], [1.51, 7.36, 27.81], [-2.03, 2.65, 27.41], [1.51, 7.37, 25.21], [-2.03, 2.65, 24.8], [1.54, 7.37, 22.45], [-2.06, 2.57, 22.08], [1.52, 7.43, 19.8], [-2.01, 2.98, 19.56], [0.32, 3.8, 33.3], [2.68, 4.98, 32.66], [0.33, 3.82, 30.66], [2.69, 5.0, 30.11], [0.33, 3.82, 27.81], [2.69, 5.01, 27.41], [0.33, 3.83, 25.21], [2.69, 5.01, 24.8], [0.28, 3.82, 22.48], [2.6, 5.04, 22.12], [0.75, 3.84, 19.88], [2.93, 5.1, 19.59]], "largest_force_eV_per_A": 0.051}, "run_times": ["structure search with the learned potential PET-MAD and D3 (124 atoms): 201 s on 16 vCPUs (AMD EPYC).", "r²SCAN+rVV10 relaxation of a slab in our DFT code, 3 runs (60 to 124 atoms): 60 to 1,442 s each on 16 vCPUs (Intel Xeon).", "r²SCAN+rVV10 single point of a slab in our DFT code (124 atoms): 391 s on 60 vCPUs (Intel Xeon).", "r²SCAN+rVV10 single point of a slab in our DFT code, 2 runs (60 to 64 atoms): 45 to 140 s each on 16 vCPUs (AMD EPYC, Intel Xeon)."]}